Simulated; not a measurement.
{"formula": "CaPdTeO6", "space_group": "P-31c", "property": "effective masses", "method": {"name": "r²SCAN without spin–orbit coupling or phonons, as the bare bands' conductivity masses, averaged over each edge's carriers at 300 K", "program": "The DFT code and BoltzTraP2 26.3.1"}, "notes": ["A carrier's mass is the harmonic mean over directions.", "The distance to the next band is the least at one k-point, among the states within 0.1 eV of the edge.", "Coordinates of k are in the reciprocal axes of the conventional cell.", "The remaining notes are on the crystal's structure and ground state.", "In our tests on compounds of Rh, Ir, Pd, Pt or Au with oxygen or a halogen, the gap in r²SCAN was typically 30 to 50% narrower than HSE06's, which may itself be too wide."], "caution": "Some of these results are doubtful; see the notes after them.", "structure": {"cell": {"a": 5.162, "c": 10.092}, "sites": [["Ca", "2b", 0, 0, 0], ["Pd", "2c", "1/3", "2/3", 0.25], ["Te", "2d", "2/3", "1/3", 0.25], ["O", "12i", 0.0092, 0.3695, 0.6432]], "relaxed_in": "r²SCAN", "starting_structure": "a calculated one from the Alexandria database"}, "values": {"electron_mass_mₑ": 5.0, "electron_masses_by_direction_mₑ": {"in the ab plane": 3.6, "along c": 29}, "electron_density_of_states_mass_mₑ": 13, "effective_density_of_conduction_states_at_300_K_per_cm3": 1.2e+21, "conduction_bottom_at": "near k = (0.62, −0.25, 0.33)", "distance_to_the_next_conduction_band_eV": 0.0, "hole_mass_mₑ": 5.1, "hole_masses_by_direction_mₑ": {"in the ab plane": 6.5, "along c": 3.6}, "hole_density_of_states_mass_mₑ": 13, "effective_density_of_valence_states_at_300_K_per_cm3": 1.1e+21, "valence_top_at": "near k = (0.62, −0.25, 0.33)", "distance_to_the_next_valence_band_eV": 0.0}, "ground_state": {"method": "r²SCAN", "program": "dft", "energy_above_hull_meV_per_atom": 0, "magnetic_order": "none"}, "notes_on_the_results": {"on_the_method": {"known_error": "We have no test on bands as narrow as its electrons' and holes', whose masses depend strongly on the functional, and whose real carriers often hop as small polarons."}}, "run_times": {"this_property": ["r²SCAN single point with band energies, 2 runs (18 atoms, 48 k-points): 10 s (bands at 2 k-points) and 18 s (bands at 35 k-points) on 4 vCPUs (AMD EPYC).", "r²SCAN single point with band energies, 4 runs (18 atoms, 48 k-points): from 12 s (bands at 101 k-points) to 25 s (bands at 320 k-points) on 16 vCPUs (AMD EPYC), summing to 74 s.", "BoltzTraP2, band interpolation and Boltzmann transport (18 atoms, 8 bands, 267 irreducible k-points): 8 s on 4 vCPUs (Intel Xeon).", "Together these used 22 vCPU-minutes."]}}